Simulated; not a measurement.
{"formula": "Sc3As2", "space_group": "Pnma", "property": "phonon-limited electrical resistivity", "method": {"name": "Harmonic phonons and their coupling to the electrons by linear response in r²SCAN, without spin–orbit coupling, and then the Boltzmann equation, whose result our own script scales to the converged plasma energy", "program": "dft", "known_error": "In our tests it gave 0.35 to 1.6 times the measured resistivities of 37 compounds, and typically 0.85 times."}, "notes": ["The mesh of phonons stands for a supercell 12 Å wide. The electrons' smearing of 0.4 eV, with which the phonons were calculated, can hide a weak charge-density wave. For the sums over the Fermi surface, the phonons and their coupling were interpolated onto a much denser mesh.", "The resistivity that is given without an axis is the inverse of the conductivity's mean over directions, the mean free path is a mean too, and the plasma energy a root mean square.", "In our tests on 20 superconductors, λ in r²SCAN was typically 1.5 times the value inferred from experiment."], "caution": "The crystal's structure or ground state is in some doubt; see the notes after the results.", "structure": {"cell": {"a": 7.141, "b": 3.878, "c": 14.774}, "sites": [["Sc", "4c", 0.0038, 0.25, 0.1039], ["Sc", "4c", 0.1629, 0.25, 0.7245], ["Sc", "4c", 0.362, 0.25, 0.9309], ["As", "4c", 0.1225, 0.25, 0.2941], ["As", "4c", 0.2539, 0.25, 0.5436]], "relaxed_in": "r²SCAN", "starting_structure": "a calculated one from the Materials Project"}, "values": {"resistivity_300K_microohm_cm": 89, "resistivity_by_axis_300K_microohm_cm": {"a": 220, "b": 44, "c": 150}, "resistivity_rise_300K_percent_per_K": 0.37, "resistivity_77K_microohm_cm": 12, "resistivity_of_8nm_wire_along_best_of_three_axes_300K_microohm_cm": 57, "current_weighted_mean_free_path_300K_nm": 4.1, "drude_lifetime_300K_fs": 17, "electronic_thermal_conductivity_by_wiedemann_franz_300K_W_per_m_K": 8.3, "plasma_energy_eV": 1.8, "plasma_energy_by_axis_eV": {"a": 1.1, "b": 2.6, "c": 1.4}, "root_mean_square_fermi_speed_1e6_m_per_s": 0.21, "states_of_both_spins_at_fermi_level_per_eV_per_atom": 0.59, "electron_phonon_coupling_lambda": 0.24, "transport_electron_phonon_coupling": 0.26, "phonon_energy_below_which_half_of_the_transport_coupling_lies_meV": 22, "phonon_energy_below_which_half_of_the_resistivity_at_77K_lies_meV": 16}, "ground_state": {"method": "r²SCAN", "program": "dft", "energy_above_hull_meV_per_atom": 0, "magnetic_order": "none"}, "notes_on_the_results": {"notes": ["In μΩ cm, the resistivity is 1207 times the transport coupling, λ_tr, over the square of the plasma energy in eV, times 0.94 for how fully 300 K excites the phonons, and times 0.98 for the rest: the current favours the states that scatter least, and the bands change within kT of the Fermi level. The rise with temperature and the value at 77 K are by Ziman's formula, which at 77 K lay 10 to 80% above the full Boltzmann equation in our tests.", "The wire is a square one along b, the best of three directions at right angles, whose walls scatter every electron diffusely. Wires in other directions may differ: in our two tests on cubic metals, they gave up to 7% more in NiAl, and about twice as much in ReO₃.", "The mean free path isn't scaled to the converged plasma energy, and its convergence with the mesh for the Fermi surface wasn't checked. With an eighth of the points on the mesh for the Fermi surface, the resistivity comes out 1% lower, and the wire's differs by 1%. The full mesh's density of states is within 3% of the converged one. The phonons' own mesh wasn't refined. At q = (0, 0, 0.5), q = (0, 0.5, 0), q = (0, 0.5, 0.5), q = (0.5, 0, 0.5), q = (0.5, 0.5, 0) and q = (0.5, 0.5, 0.5) in the reciprocal axes of the cell that is given, where a distortion would double the primitive cell, the phonons are merely interpolated, so an instability there could be missed.", "The remaining notes are on the crystal's structure and ground state.", "Learned potentials relaxed some other structures of this formula and put them higher, and DFT didn't calculate them, so one may still be lower."]}, "run_times": {"this_property": ["r²SCAN single point (20 atoms, 24 k-points): 15 s on 4 vCPUs (Intel Xeon).", "r²SCAN single point (20 atoms, 240 k-points): 17 s on 16 vCPUs (Intel Xeon).", "r²SCAN relaxation (20 atoms, 96 k-points, 3 steps): 12 s on 16 vCPUs (AMD EPYC).", "r²SCAN DFPT electron–phonon coupling with its ground state, Boltzmann resistivity and Eliashberg equations (20 atoms, 162 k-points, 6-point q-mesh, 3,072-point fine k- and q-mesh): 86 min on 60 vCPUs (Intel Xeon).", "Together these used 86 vCPU-hours."]}}